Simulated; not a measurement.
{"formula": "CuMgF5", "space_group": "Immm", "property": "refractive index and optical absorption", "method": {"name": "r²SCAN by independent particles, moved to HSE06's gap, without excitons, local fields, phonons or spin–orbit coupling", "program": "dft", "known_error": "We have no test on magnets, and in our tests on 54 other crystals with direct gaps over 1.2 eV, it missed the refractive index measured below the gap by 3% on average."}, "notes": ["The onsets share the error of HSE06's gap. In our tests on 44 magnetic insulators of 3d metals, HSE06 missed the measured gap, mostly an edge of absorption, by 0.7 eV on average, and was usually too wide.", "The remaining notes are on the crystal's structure and ground state.", "r²SCAN can choose the wrong magnetic order, or give one to a crystal that really has none."], "caution": "Some of these results are doubtful; see the notes after them.", "structure": {"cell": {"a": 3.64, "b": 6.168, "c": 7.499}, "sites": [["Cu", "2a", 0, 0, 0], ["Mg", "2c", 0.5, 0.5, 0], ["F", "2b", 0, 0.5, 0.5], ["F", "4g", 0, 0.307, 0], ["F", "4i", 0, 0, 0.2479]], "relaxed_in": "r²SCAN", "starting_structure": "a calculated one from the Alexandria database"}, "values": {"refractive_index_at_long_wavelengths": 1.67, "electronic_permittivity": 2.78, "refractive_index_at_589_nm": 1.74, "refractive_index_at_589_nm_by_polarisation": {"along a": 1.87, "along b": 1.75, "along c": 1.58}, "birefringence_at_long_wavelengths": 0.219, "birefringence_at_589_nm": 0.288, "abbe_number": 12, "onset_of_direct_absorption_at_1_per_μm_eV": 3.98, "onset_above_band_gap_eV": 0.05, "onset_of_direct_absorption_at_10_per_μm_eV": 4.09, "direct_absorption_at_589_nm_per_μm": 0, "efficiency_of_an_ideal_solar_cell_0.5_μm_thick_by_direct_absorption_percent": 0.0}, "ground_state": {"method": "r²SCAN", "program": "dft", "energy_above_hull_meV_per_atom": 80, "magnetic_order": "antiferromagnetic"}, "notes_on_the_results": {"notes": ["Every transition is moved up by 2.00 eV, which makes the least direct gap 3.98 eV, as in HSE06. The band gap in HSE06 is 3.94 eV, and without phonons nothing is absorbed between the two.", "The transition across r²SCAN's least direct gap is weak: its Kane energy 2|p|²/m is 0.23 eV, as a mean over polarisations (0.22 along a, 0.47 along b and 0.00 along c). No transition at that point up to 3.0 eV higher has a mean Kane energy of 1 eV.", "Some polarisation reaches 1 per μm at 3.98 eV, and at 4.22 eV all of them do, a spread of 0.24 eV. By axis, it is first reached at 4.04 eV along a, 3.98 eV along b and 4.22 eV along c.", "Up to 11 eV, the mean ε₂, smoothed by 0.1 eV, has peaks of 7.5 at 4.3 eV, 2.7 at 5.0 eV, 2.1 at 7.1 eV and 0.43 at 8.8 eV.", "The shift exceeds the gap that it corrects, so the strength of the absorption near the edge is uncertain. Where that absorption is strong, the index is uncertain too, even at long wavelengths. In a magnet one shift for all transitions is crude, and those within an ion's own shell, which colour many such crystals, are missing.", "The order of its spins splits polarisations that the given structure makes alike, so the spread of the onsets is unsure, and the birefringence may owe something to that order.", "The remaining notes are on the crystal's structure and ground state.", "Another structure of this formula, one from the Materials Project in space group C2/c, lies 21 meV per atom below the crystal.", "Without a U, the gap in r²SCAN of a compound with moments on an open d shell can be several times too narrow."]}, "run_times": {"this_property": ["HSE06 single point with band energies (14 atoms, 45 k-points, bands at 7 k-points, spin-polarised): 17 s on 16 vCPUs (AMD EPYC).", "r²SCAN single point with independent-particle optics (14 atoms, 243 k-points, 103 bands, k·p interpolation between the k-points, spin-polarised): 27 s on 16 vCPUs (AMD EPYC).", "r²SCAN single point with independent-particle optics (14 atoms, 243 k-points, 1 k-point for the optics, 20 empty bands, spin-polarised): 20 s on 16 vCPUs (Intel Xeon).", "Together these used 17 vCPU-minutes."]}}